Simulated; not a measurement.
{"formula": "Zn2(AsO4)(OH)", "space_group": "P-1", "property": "lattice thermal conductivity", "of": {"temperature_K": 300}, "method": {"name": "the phonons' Boltzmann equation with three-phonon, four-phonon and isotope scattering, and wave-like tunnelling between branches, on forces from r²SCAN", "program": "The DFT code, phono3py 4.13 and FourPhonon 1.3, with our own scripts for the force constants", "known_error": "In our test of r²SCAN near 300 K on 44 crystals that are bonded in three dimensions, it lay typically 13% above single crystals' measured values and 50% above polycrystals', and one in ten was off by a factor of 2. None of those was a metal or a magnet, or held hydrogen."}, "notes": ["The conductivity is a mean over directions, for the perfect lattice as it is at 0 K, whether or not that survives to this temperature.", "The force constants were fitted to the forces in 142 randomly displaced supercells, with Born charges found by perturbation theory with r²SCAN.", "The strongest bonds set the cubic forces' share, which says little of a loosely held atom.", "The carriers' medians are weighted by the heat that each mode carries, and that of the free path needn't be the product of the other two. These medians follow whichever modes still carry the heat, so more scattering can raise them.", "Branches are counted from the lowest at each wavevector.", "The phonons' mesh has 441 wavevectors, and a listed mode's share of the heat is that of all its equivalent wavevectors together. The modes nearest Γ also stand for the longer waves that the mesh misses, so their shares, and those of the lowest frequencies, depend on the mesh.", "Tunnelling between branches is in the conductivity, and is left out of the shares of the heat and of the medians.", "Hydrogen's zero-point motion is large, and its effect on the force constants is left out. In our test, r²SCAN gave LiH 1.5 times its measured conductivity, and NaH 3 times a pressed pellet's.", "An element's sites are numbered in the order in which the structure lists them.", "Wavevectors q are in the reciprocal axes of the conventional cell.", "The remaining notes are on the crystal's structure and ground state.", "The gap in r²SCAN is typically 20 to 30% too narrow, by our tests."], "structure": {"cell": {"a": 5.623, "b": 5.815, "c": 6.728, "alpha": 76.57, "beta": 75.97, "gamma": 87.93}, "sites": [["Zn", "2i", 0.0217, 0.2339, 0.3127], ["Zn", "2i", 0.3929, 0.7499, 0.9996], ["H", "2i", 0.4261, 0.4046, 0.3121], ["As", "2i", 0.1687, 0.2539, 0.7748], ["O", "2i", 0.045, 0.7523, 0.996], ["O", "2i", 0.0553, 0.1115, 0.6242], ["O", "2i", 0.2384, 0.5349, 0.6414], ["O", "2i", 0.3526, 0.3906, 0.1983], ["O", "2i", 0.4231, 0.1171, 0.8332]], "relaxed_in": "r²SCAN", "starting_structure": "a measured one from the Crystallography Open Database"}, "values": {"conductivity_W_per_m_K": 3.0, "conductivity_by_axis_W_per_m_K": {"a": 3.2, "b": 3.6, "c": 2.6}, "principal_conductivities_W_per_m_K": [2.0, 3.4, 3.7], "isotopically_pure_conductivity_W_per_m_K": 3.1, "conductivity_in_100_nm_grains_W_per_m_K": 2.2, "conductivity_by_axis_within_one_100_nm_grain_W_per_m_K": {"a": 2.2, "b": 2.7, "c": 2.0}, "frequency_below_which_heat_is_carried_in_100_nm_grains_cm-1": {"50%": 57, "90%": 172}, "percent_of_heat_by_the_lowest_three_branches_in_100_nm_grains": 70, "lattice_thermal_diffusivity_mm2_per_s": 1.2, "isochoric_heat_capacity_MJ_per_m3_K": 2.5, "heat_carriers": {"median_free_path_nm": 25, "median_speed_km_per_s": 2.4, "median_lifetime_ps": 8.3, "percent_of_heat_capacity_that_carries_half_the_heat": 0.59}, "frequency_below_which_heat_is_carried_cm-1": {"50%": 47, "90%": 139}, "percent_of_heat_by_frequency_cm-1": {"0 to 25": 18, "25 to 50": 36, "50 to 75": 21, "75 to 100": 7, "100 to 125": 5, "125 to 150": 3, "150 to 175": 2, "175 to 200": 1, "200 to 225": 1, "over 225": 5}, "percent_of_heat_by_branch": {"1": 30, "2": 28, "3": 21, "4": 3, "5": 2, "6": 1, "7 to 54": 15}, "modes_that_carry_the_most_heat": [{"branch": 1, "at": "q = (0, 1/7, 0)", "equivalent_wavevectors": 2, "frequency_cm-1": 20, "speed_km_per_s": 2.6, "lifetime_ps": 84, "percent_of_heat": 4.1}, {"branch": 3, "at": "q = (1/9, 0, 0)", "equivalent_wavevectors": 2, "frequency_cm-1": 32, "speed_km_per_s": 4.8, "lifetime_ps": 32, "percent_of_heat": 4.0}, {"branch": 2, "at": "q = (0, 1/7, 0)", "equivalent_wavevectors": 2, "frequency_cm-1": 27, "speed_km_per_s": 3.1, "lifetime_ps": 57, "percent_of_heat": 3.8}, {"branch": 2, "at": "q = (1/9, 0, 0)", "equivalent_wavevectors": 2, "frequency_cm-1": 19, "speed_km_per_s": 2.8, "lifetime_ps": 89, "percent_of_heat": 3.7}, {"branch": 1, "at": "q = (1/9, 0, 0)", "equivalent_wavevectors": 2, "frequency_cm-1": 15, "speed_km_per_s": 2.6, "lifetime_ps": 76, "percent_of_heat": 2.7}, {"branch": 2, "at": "q = (0, 0, 1/7)", "equivalent_wavevectors": 2, "frequency_cm-1": 22, "speed_km_per_s": 2.8, "lifetime_ps": 45, "percent_of_heat": 2.1}, {"branch": 1, "at": "q = (0, 0, 1/7)", "equivalent_wavevectors": 2, "frequency_cm-1": 15, "speed_km_per_s": 2.1, "lifetime_ps": 80, "percent_of_heat": 2.1}, {"branch": 2, "at": "q = (1/9, 0, 1/7)", "equivalent_wavevectors": 2, "frequency_cm-1": 29, "speed_km_per_s": 3.2, "lifetime_ps": 27, "percent_of_heat": 1.6}], "heat_capacity_weighted_anharmonic_linewidth_percent_of_frequency": 3.5, "cubic_forces_at_classical_thermal_displacements_percent_of_harmonic": 18, "four_phonon_percent_of_heat_carrying_phonons_scattering": 11, "tunnelling_percent_of_conductivity": 13}, "ground_state": {"method": "r²SCAN", "program": "dft", "energy_above_hull_meV_per_atom": 0, "magnetic_order": "none"}, "notes_on_the_results": {"notes": ["The direction of the lowest principal value lies 27° from the normal to a and b.", "The conductivity would be 12% higher without four-phonon scattering, and unchanged in the relaxation-time approximation.", "Our own correction for the longest sound waves, which phono3py's mesh samples poorly, gives 15% of the conductivity.", "The grains' walls are taken to scatter every phonon. The conductivity in grains includes 0.40 W/(m K) of tunnelling, which was calculated again with the walls' scattering added to the modes' widths. The values by axis within one grain include tunnelling.", "Tunnelling isn't calculated again for the mean values without four-phonon scattering and with one isotope of each element, but is held at 0.40 W/(m K).", "By the fitted force constants, the lowest optical mode at Γ is 85 cm⁻¹, with 65% of its kinetic energy on Zn (51% on Zn2 and 15% on Zn1) and 27% on O (11% on O2); and the lowest mode of the waves that double the cell, at q = (0, 0, 1/2), is 39 cm⁻¹, with 55% of its kinetic energy on Zn (38% on Zn2 and 17% on Zn1), 25% on O and 19% on As. Under 40 cm⁻¹ the fit can be off by tens of cm⁻¹, and can hide a weak instability. A mode can be low because its atoms are heavy, so these shares needn't show which atom is held most loosely.", "A separate calculation of its harmonic spectrum, by frozen waves, found no imaginary mode at its own wavevectors."]}, "run_times": {"this_property": ["Drawing of randomly displaced supercells: 2 s on 4 vCPUs (AMD EPYC).", "r²SCAN single point, 100 runs: from 7 s (72 atoms, 6 k-points) to 18 s (90 atoms, 6 k-points) on 16 vCPUs (AMD EPYC), summing to 17 min.", "r²SCAN single point, 46 runs: from 13 s (54 atoms, 4 k-points) to 25 s (54 atoms, 2×2×2 k-mesh) on 4 vCPUs (AMD EPYC), summing to 15 min.", "r²SCAN DFPT permittivity and Born charges with their ground state (18 atoms, 48 k-points, further k-points of its own for the field's response): 24 s on 16 vCPUs (AMD EPYC).", "phono3py and FourPhonon, phonon Boltzmann transport with three-phonon scattering and randomly sampled four-phonon processes, after a fit of force constants to given forces (18 atoms, 441 three-phonon q-points): 19 min on 16 vCPUs (Intel Xeon).", "Together these used 11 vCPU-hours."]}}